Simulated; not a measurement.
{"formula": "CaB4O7", "space_group": "Pmn2_1", "property": "relaxed structure and formation energy", "method": {"name": "r²SCAN", "program": "dft", "known_error": "On oxides and halides in our tests, it missed measured formation enthalpies by 0.07 eV per atom and volumes by 1% on average. Its competing phases and elements may have used any of our builds. Put on one zero, their energies agreed within 0.13 meV per atom in nine of ten, but about one magnetic run in fifty ended in another state."}, "notes": ["A learned potential took the relaxation's first steps, and DFT finished it. No distortion of lower symmetry was looked for, except any that an order of spins or orbitals brings, so the crystal may be unstable against one.", "The hull is built from a list of measured and predicted phases of these elements, in the same method. Most of those were relaxed by a learned potential and then loosely by DFT, which in a few left the potential's cell as it was.", "A label such as B1 counts that element's sites, in the structure's order.", "The formation energy is relative to fcc Ca, α-rhombohedral B and O₂ molecules.", "A real form can lie above another if it is made at high pressure or temperature. DFT can also misrank two forms, as r²SCAN puts rutile above anatase, and hcp Co above bcc.", "The gap in r²SCAN is typically 20 to 30% too narrow, by our tests."], "values": {"formation_energy_eV_per_atom": -2.796, "energy_above_hull_meV_per_atom": 6, "cohesive_energy_eV_per_atom": 6.69, "band_gap_eV": 7.11, "gap_is_direct": false, "least_direct_gap_eV": 7.45, "density_g_per_cm3": 3.35, "volume_Å3_per_atom": 8.07, "magnetic_order": "none", "dimensions_of_bonding": 3, "is_polar": true, "nearest_neighbours_Å": {"B–O": 1.42, "Ca–O": 2.42}, "neighbours": {"Ca": "15 O at 2.42 to 3.14 Å [1 more O at 3.60 Å]", "B1 and B2": "4 O at 1.42 to 1.54 Å", "O1": "2 B at 1.44 Å (125° apart) and 1 Ca at 2.45 Å", "O2": "2 B at 1.42 and 1.45 Å (122° apart) and 2 Ca at 2.58 and 2.78 Å", "O3": "2 B at 1.43 and 1.45 Å (126° apart) and 2 Ca at 2.42 and 2.88 Å", "O4": "3 B (1 at 1.52 and 2 at 1.54 Å) and 1 Ca at 2.99 Å"}, "shortest_distances_of_other_pairs_Å": {"Ca–B": 3.1}, "lowest_mixture_of_other_formulas": [{"formula": "Ca2B6O11", "space_group": "P2_1/c", "share_of_atoms": 0.528, "formation_energy_eV_per_atom": -2.857, "structure_is_from": "the Materials Project"}, {"formula": "CaB6O10", "space_group": "P2_1/c", "share_of_atoms": 0.472, "formation_energy_eV_per_atom": -2.732, "structure_is_from": "the Materials Project"}], "energy_above_that_mixture_meV_per_atom": 2}, "measured": ["Measured on CaB4O7 (P21/c): formation enthalpy -3360.3 kJ/mol (single crystal, 298 K).", "Measured on CaB4O7 (P21/c): formation enthalpy -798.8 kcal/mol (single crystal, 298 K).", "Measured on CaB4O7 (P21/c): formation enthalpy -3340.9 kJ/mol (298 K)."], "structure": {"cell": {"a": 10.583, "b": 4.367, "c": 4.192}, "sites": [["Ca", "2a", 0, 0.1955, 0], ["B", "4b", 0.1206, 0.6731, 0.4933], ["B", "4b", 0.2493, 0.8218, 0.0164], ["O", "2a", 0, 0.7831, 0.6033], ["O", "4b", 0.1336, 0.7229, 0.1529], ["O", "4b", 0.1378, 0.3522, 0.5704], ["O", "4b", 0.2251, 0.8629, 0.6571]], "relaxed_in": "r²SCAN", "before_relaxation": {"source": "a calculated one from the Materials Project", "space_group": "Pmn2_1", "cell": {"a": 10.562, "b": 4.358, "c": 4.183}, "sites": [["Ca", "2a", 0, 0.1999, 0], ["B", "4b", 0.1204, 0.6734, 0.487], ["B", "4b", 0.2493, 0.8218, 0.0087], ["O", "2a", 0, 0.7839, 0.5966], ["O", "4b", 0.1335, 0.7228, 0.1459], ["O", "4b", 0.1376, 0.3521, 0.5634], ["O", "4b", 0.2252, 0.8627, 0.6498]]}}, "notes_on_the_results": {"notes": ["Through its 15 O, Ca shares faces with 4 Ca and 2 B, edges with 12 B, and corners with 6 Ca and 4 B. Through its 4 O, B1 shares edges with 4 Ca, and corners with 1 Ca and 5 B (B–O–B 116 to 126°). Through its 4 O, B2 shares a face with 1 Ca, edges with 2 Ca, and corners with 1 Ca and 6 B (B–O–B 116 to 126°).", "The crystal lies 6 meV per atom above another structure of this formula, one from the Materials Project in space group P2_1/c. That structure has a formation energy of −2.802 eV per atom and 9.9 Å³ per atom, and is listed with 96 atoms in its primitive cell. On its own mesh of k-points, that structure's gap is 6.4 eV in r²SCAN.", "The relaxed crystal is itself among the listed phases, one from the Materials Project, and the Materials Project or the COD lists a sample in its space group.", "No moments survive from a start with parallel spins.", "The band gap is indirect, from the zone-boundary point k = (0.5, 0.5, 0.5) to Γ. The least direct gap lies at Γ. Here k is in the reciprocal axes of the conventional cell."]}, "run_times": {"relaxation_and_ground_state": ["r²SCAN single point, 2 runs (24 atoms): 18 s (60 k-points, spin-polarised) and 29 s (196 k-points) on 4 vCPUs (AMD EPYC).", "r²SCAN relaxation (24 atoms, 60 k-points, 5 steps): 9 s on 16 vCPUs (AMD EPYC).", "r²SCAN single point with band energies (24 atoms, 60 k-points, bands at 85 k-points): 14 s on 16 vCPUs (AMD EPYC).", "r²SCAN single point with band energies (24 atoms, 60 k-points, bands at 15 k-points): 21 s on 4 vCPUs (AMD EPYC).", "Together these used 11 vCPU-minutes."]}}